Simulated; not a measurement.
{"formula": "La11Ni4Ag9", "space_group": "Cmmm", "property": "Bader charges", "method": {"name": "r²SCAN, with Bader's analysis of the density", "program": "our DFT code", "known_error": "In our tests on over 100 crystals, our DFT code's and VASP's mean charges of an element differed by 0.01 e in the median, and by about 0.3 e at most, in perchlorates, where our DFT code's match a calculation with all the electrons."}, "notes": ["Sites are numbered by element in the order of the structure's list, and are given only where an element's atoms differ by 0.05 e or more.", "A Bader charge is not an oxidation state: in a salt it's usually smaller, and in an alloy it also counts how the atoms share the space.", "Our own script averages the atoms' charges, and gives any maximum of the density on a bond between two like atoms of a non-metal or metalloid to those atoms.", "Electrons between the atoms, as in an electride, count as an atom's unless the density has a maximum there."], "structure": {"cell": {"a": 14.543, "b": 21.839, "c": 3.774}, "sites": [["La", "2a", 0, 0, 0], ["La", "4g", 0.3056, 0, 0], ["La", "4i", 0, 0.1681, 0], ["La", "4i", 0, 0.3727, 0], ["La", "8p", 0.2454, 0.1679, 0], ["Ni", "8q", 0.1503, 0.4001, 0.5], ["Ag", "2c", 0.5, 0, 0.5], ["Ag", "8q", 0.1031, 0.2675, 0.5], ["Ag", "8q", 0.145, 0.0702, 0.5]], "relaxed_in": "r²SCAN", "starting_structure": "a calculated one from the Alexandria database"}, "values": {"mean_charges_e": {"La": 1.26, "Ni": -1.05, "Ag": -1.07}, "charges_of_unlike_sites_e": {"La1": 1.32, "La2": 1.31, "La3": 1.23, "La4": 1.31, "La5": 1.2, "Ag1": -0.84, "Ag2": -1.08, "Ag3": -1.12}, "mean_basin_volumes_Å3": {"La": 24.0, "Ni": 19.9, "Ag": 28.4}}, "ground_state": {"method": "r²SCAN", "program": "our DFT code", "energy_above_hull_meV_per_atom": 10, "magnetic_order": "none"}, "run_times": {"this_property": ["Our DFT code, r²SCAN single point with Bader charges (24 atoms, 168 k-points): 69 s on 16 vCPUs (Intel Xeon)."]}}